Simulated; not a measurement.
{"material": "amorphous Si₅₀B₂₂Mg₁₈Al₁₀ oxide", "nominal_atomic_percent": {"Al": 3.76, "B": 8.27, "Mg": 6.77, "O": 62.41, "Si": 18.8}, "how_its_cells_were_made": "The learned potential PET-MAD-S 1.6 cooled 6 melts of about 100 atoms (starting temperature 3800 to 4500 K) at 110 to 120 K/ps, with its pressure corrected to DFT's, to 45% of their starting temperature, and then to 300 K in a few ps. VASP, in r²SCAN+rVV10 without spin, then relaxed each glass's atoms and volume at 0 K. Springs kept the hot anions from pairing. So fast a quench leaves more disorder than a real glass has, and the composition may really crystallise or unmix.", "caution": "Some of these results are doubtful; see the notes after them.", "cell": "Number 2 of 6. One cell's values scatter about the glass's.", "atoms_in_the_cell": {"Al": 4, "B": 8, "Mg": 7, "O": 63, "Si": 19}, "structure": {"method": "A learned potential's quench, last relaxed in r²SCAN+rVV10 by our DFT code.", "cubic_cell_side_angstrom": 11.11, "positions_angstrom": {"Al": [[8.37, 2.07, 3.41], [1.45, 7.99, 11.0], [7.9, 8.86, 9.21], [0.9, 6.84, 6.09]], "B": [[2.3, 4.52, 5.18], [6.22, 4.98, 6.56], [5.88, 9.89, 5.03], [10.15, 7.7, 7.54], [0.97, 11.02, 5.39], [5.8, 1.2, 2.54], [3.6, 6.39, 9.67], [1.93, 9.83, 9.05]], "Mg": [[6.61, 3.47, 1.12], [1.94, 5.51, 0.97], [10.8, 5.72, 9.43], [3.64, 0.11, 3.97], [5.19, 10.01, 9.41], [4.07, 3.34, 2.81], [9.89, 3.88, 1.92]], "O": [[4.52, 8.48, 6.55], [1.69, 5.17, 6.09], [7.16, 8.36, 2.43], [10.9, 6.54, 7.57], [2.92, 3.86, 4.32], [10.94, 10.52, 4.62], [0.26, 2.22, 9.47], [6.63, 8.52, 5.21], [3.25, 9.77, 8.43], [8.49, 3.87, 3.57], [7.71, 1.28, 7.47], [5.14, 6.99, 3.47], [8.82, 10.31, 6.35], [10.53, 7.97, 2.38], [2.03, 7.98, 6.68], [4.39, 0.52, 10.69], [6.02, 4.61, 2.84], [1.36, 11.03, 9.32], [9.79, 1.81, 2.47], [1.64, 9.3, 3.21], [6.61, 4.31, 5.43], [3.36, 10.73, 1.94], [10.54, 0.48, 0.13], [8.18, 1.27, 4.87], [10.99, 5.4, 1.77], [7.6, 6.36, 4.07], [8.47, 3.71, 0.67], [4.84, 9.24, 0.07], [6.31, 10.82, 5.92], [4.33, 5.23, 9.78], [6.94, 1.99, 2.44], [6.28, 6.35, 6.57], [9.3, 4.56, 9.33], [5.01, 9.88, 4.1], [10.94, 7.12, 10.94], [8.16, 2.07, 9.86], [1.12, 4.63, 10.36], [4.79, 2.81, 0.9], [4.7, 2.7, 9.34], [4.77, 1.59, 3.34], [5.76, 4.3, 7.62], [7.34, 10.59, 9.36], [10.44, 8.36, 6.32], [7.53, 8.28, 10.78], [1.77, 7.28, 1.71], [6.7, 4.19, 10.12], [9.29, 8.15, 8.46], [3.71, 5.16, 1.92], [9.76, 0.21, 8.82], [8.66, 6.55, 1.21], [1.41, 8.63, 9.3], [2.1, 0.42, 5.01], [3.85, 7.13, 8.54], [0.89, 6.99, 4.35], [6.02, 6.47, 1.03], [2.52, 2.38, 10.83], [1.01, 0.55, 2.21], [5.84, 0.09, 1.74], [6.54, 8.54, 8.11], [2.72, 6.73, 10.62], [1.43, 9.61, 0.54], [0.33, 2.79, 0.94], [0.52, 10.76, 6.74]], "Si": [[4.1, 2.13, 10.73], [1.07, 3.07, 10.58], [7.24, 4.79, 4.01], [7.77, 0.41, 6.11], [6.0, 7.9, 6.76], [8.31, 3.68, 10.17], [10.94, 1.3, 1.46], [10.37, 9.98, 6.04], [8.23, 0.78, 8.92], [3.25, 8.31, 7.59], [11.07, 0.63, 9.68], [10.28, 6.77, 1.3], [4.62, 10.57, 0.88], [6.61, 7.63, 3.75], [7.34, 7.48, 1.01], [5.07, 5.92, 2.22], [0.95, 7.83, 3.01], [1.78, 10.26, 1.93], [5.37, 4.16, 9.18]]}}, "density": {"method": "The volume that VASP's r²SCAN+rVV10 gave after the learned potential's quench.", "known_error": "It was 4% from the measured density (root mean square) in 45 oxide glasses and dense films.", "g_per_cm3": 2.31}, "thermal_conductivity": {"method": "Calculated by the harmonic theory of Allen and Feldman, in r²SCAN+rVV10 without spin, by our plane-wave PAW DFT code. That relaxed the cell's atoms again at its volume, to 0.003 eV/Å, and found its force constants by perturbation theory, at 500 eV and Γ. They were interpolated to 4×4×4 wavevectors, with the long-ranged forces of the Born charges. A mode's diffusivity sums its couplings to the others by the heat flux, and we gave that sum's delta function a Gaussian's standard deviation of 1.5 meV, which is four spacings of the lower half of the modes. The modes have Bose–Einstein statistics, and the structure is frozen at every temperature. Anharmonicity, the long free paths of sound waves, any electrons' heat and a film's interfaces are left out.", "known_error": "It usually reads low, and it failed its check on films. For about 55 bulk oxide glasses at room temperature, it gave a median 0.8 of the measured value, and 0.65 to 1.1 for eight in ten. About a quarter of those were measured as diffusivities, which we multiplied by our own heat capacities. For 19 oxide and nitride films the median was 0.8 too, but that range was 0.5 to 1.6, and it predicted the changes between one laboratory's films no better than assuming none. In–Zn and In–Ga–Zn oxides read 0.45 to 0.75, and no oxide of Hf or Zr could be checked. Other temperatures are nearly unchecked, and the cold values can be much lower still, as Si₃N₄'s was at 100 K.", "at_300_k_w_per_m_k": 0.821, "along_x_y_and_z_at_300_k_w_per_m_k": [0.842, 0.79, 0.83], "by_temperature_w_per_m_k": {"100 K": 0.41, "150 K": 0.571, "200 K": 0.683, "250 K": 0.763, "300 K": 0.821, "400 K": 0.898, "500 K": 0.945, "600 K": 0.975}}, "dielectric_response": {"method": "Perturbation theory in r²SCAN+rVV10 by our DFT code, on a shifted 2×2×2 mesh, with the ions' part from the harmonic modes at Γ. One soft mode can dominate that part in a cell.", "known_error": "These weren't themselves checked against measurements. In 356 oxide cells both constants were a median 2% above those of a method in VASP, whose static constant erred by about 25% against measured oxides. That one was 1.6 to 1.8 times too high for five of nine films with much La or Zr, and only 0.4 to 0.6 of the four highest measured constants, those of Nb₂O₅, SrTa₂O₆, LaLuO₃ and a bismuth borate.", "electronic_dielectric_constant": 2.26, "static_dielectric_constant": 4.87, "mean_born_charges_e": {"Al": 2.81, "B": 2.08, "Mg": 2.03, "O": -1.6, "Si": 3.09}}, "notes_on_the_results": {"caution": ["In this cell, as last relaxed in r²SCAN+rVV10 by our DFT code, boron has only two neighbours within 2 Å at 1 of 8 sites. The learned potential's fast quench often leaves such atoms, which a real glass needn't have. In r²SCAN+rVV10, cells with them typically have a harmonic mode at 1,800 to 2,100 cm⁻¹, which cells without them lack."]}, "run_times": ["r²SCAN+rVV10 relaxation, perturbation theory with a field and Allen–Feldman sums in our DFT code (101 atoms): 452 s on 16 vCPUs (AMD EPYC)."]}